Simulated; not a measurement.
{"property": "adsorption energy", "adsorbate": "GaEt3", "adsorbate_name": "triethylgallium", "adsorbate_formula": "C6H15Ga", "surface": "bare α-Al₂O₃(0001)", "series": ["Adsorption of compounds of Ga on bare α-Al₂O₃(0001), changing the ligands", "Adsorption of GaEt3 on bare oxides, changing the oxide", "Adsorption of GaEt3 on α-Al₂O₃(0001), changing how the surface is ended"], "definition": "The energy of the slab with one adsorbate, less those of the relaxed clean slab and the free adsorbate, so that a negative one means binding. It has no zero-point, thermal or spin–orbit term.", "method": "Plane-wave PAW DFT, with a dipole correction and Gaussian smearing of 0.01 eV, extrapolated to none. r²SCAN+rVV10 relaxed the slabs at a cutoff of 570 eV with the Γ point. rev-vdW-DF2, RPBE-D3, HSE06-D3 and ωB97M-V are self-consistent single points on those structures, at 510 eV (570 for ωB97M-V). D3 is the dftd3 library's, with zero damping for RPBE and Becke–Johnson damping for HSE06. The free adsorbate is in a box, at Γ, relaxed from a conformer that the learned potential OrbMol chose. The DFT code's cutoffs are the middle of a smooth edge, and its single points have its search for lower electronic states. The slab's runs have no spin, and that with the adsorbate was tested for a magnetic state.", "slab": "The slab was cut from the bulk crystal, with 4 Al–O₃–Al layers, of which the lowest is held. Its back is bare and relaxed. Its cell has 56 Al and 84 O, and one adsorbate on one side, which is 0.73 per nm².", "search": "The learned potential PET-MAD with D3 and another learned potential proposed poses from 240 starts and 48 further moves. DFT took a few steps in 13 trials, and went on to relax 5. The search was for the whole molecule, and didn't look for its reactions, whose products may lie much lower. Starts were put in contact, so a barrier may lie between the gas and a structure here.", "known_errors": "Against 25 measured energies of small molecules on bare MgO, TiO₂ and ZnO, r²SCAN+rVV10 passed our check. It missed them by 0.12 eV on average (20% of their mean), always binding too strongly, and changes between like cases by 0.08 eV (23%). The other methods' errors in the energies were 9% in rev-vdW-DF2, 17% in RPBE-D3, 24% in HSE06-D3 and 19% in ωB97M-V. None of those adsorbates had Ga, so this case counts as unchecked. In 76 adsorptions of molecules on silicon and, less often, its oxide and nitride, mostly weak ones, the mean differences from our values corrected to CCSD(T) were 8% (0.05 eV) for r²SCAN+rVV10, 10% for rev-vdW-DF2, 12% for ωB97M-V, 15% for RPBE-D3 and 17% for HSE06-D3. In 70 random cases, two searches that were at least as thorough as this one differed by over 0.05 eV in five (by up to 1.2 eV, or about 50%), and in a sixth only one of them found a minimum with the molecule whole. So a lower structure is missed in a few per cent or more. In 25 cases, 1.3 to 2 times the area moved the energy by 0.02 eV on average (1%), and 0.19 at most. In 27 cases on nine crystalline faces, a slab half as thick again moved it by 0.01 eV on average (1%) and 0.08 at most, but on rutile TiO₂(110) the thickness moved it by up to 0.3 eV (12%).", "adsorption_energy_eV": {"r²SCAN+rVV10": -2.23, "rev-vdW-DF2": -1.85, "RPBE-D3": -1.8, "HSE06-D3": -2.37, "ωB97M-V": -2.24}, "agreement": "The 5 functionals agree on the sign. They span 0.57 eV, or 26% of r²SCAN+rVV10's value.", "lower_product_from_another_start": {"about": "So in r²SCAN+rVV10 the whole adsorbate is at best metastable. The barrier to this wasn't calculated and may be high, and other products may lie lower.", "binding": "It is split into C4H10Ga (bonded to the surface's Al and O) and C2H5 (bonded to the surface's Al). Within the adsorbate 1 Ga–C bond opened.", "energy_from_the_same_zero_eV": {"r²SCAN+rVV10": -2.82, "rev-vdW-DF2": -2.43, "RPBE-D3": -2.35, "HSE06-D3": -2.98, "ωB97M-V": -2.78}}, "log10_of_the_desorption_rate_per_s": {"about": "Only an estimate, which takes the binding energy for the barrier. Its prefactor of 1e16 per second is assumed, and could be off by two or three powers of ten. Each 0.1 eV of error in the energy is about another, and r²SCAN+rVV10 mostly binds too strongly, so the true rate is probably higher, and may lie outside the range. A reaction may come first.", "150 °C": {"r²SCAN+rVV10": -11, "range_over_the_functionals": [-12, -5]}, "300 °C": {"r²SCAN+rVV10": -4, "range_over_the_functionals": [-5, 0]}}, "in_r²SCAN+rVV10": {"geometry": {"about": "A bond here is a distance within 0.4 Å of the sum of two covalent radii, or 0.3 Å with H.", "binding": "2 of its C are each bonded to 1 Al of the surface; its Ga is bonded to 1 O of the surface.", "bonds_to_the_surface": {"adsorbate C (which had bonds to 1 C, 2 H and 1 Ga) to surface Al (which had bonds to 3 O)": {"ang": [2.07], "bond_index_ICOBI": [0.45]}, "adsorbate Ga (which had bonds to 3 C) to surface O (which had bonds to 3 Al)": {"ang": [2.02], "bond_index_ICOBI": [0.42]}, "adsorbate C (which had bonds to 1 C and 3 H) to surface Al (which had bonds to 3 O)": {"ang": [2.35], "bond_index_ICOBI": [0.15]}}, "height_of_its_lowest_Ga_over_the_outermost_Al_and_O_ang": 1.89, "its_most_changed_bonds_free_and_adsorbed_ang": {"Ga–C": [[1.971, 2.293], [1.971, 1.993], [1.971, 1.993]], "C–H": [[1.092, 1.109], [1.096, 1.11], [1.094, 1.103], [1.096, 1.089]], "C–C": [[1.528, 1.538], [1.528, 1.538], [1.528, 1.53]]}, "angles_free_and_adsorbed_deg": {"at its bonded Ga": [[119.9, 120.0, 120.0], [101.7, 105.7, 111.2]]}, "largest_move_in_the_slab_but_for_H_ang": {"Al": 0.42}, "shortest_distance_to_its_periodic_images_ang": 6.21}, "parts_of_the_energy_eV": {"straining_the_slab": 0.85, "straining_the_adsorbate": 1.7, "between_its_periodic_images_without_the_slab": -0.01, "joining_the_two_in_those_shapes": -4.77}, "rVV10's_term_within_the_whole_eV": -0.68, "bader_charges_e": {"net_on_the_adsorbate's_atoms": -0.1, "at_its_closest_bonds_before_and_after": {"adsorbate C (which had bonds to 1 C, 2 H and 1 Ga)": [-0.36, -0.7], "adsorbate Ga (which had bonds to 3 C)": [1.26, 1.45], "surface O (which had bonds to 3 Al)": [-1.71, -1.64], "adsorbate C (which had bonds to 1 C and 3 H)": [0.06, -0.13]}}, "dipole_of_the_free_adsorbate_debye": 0.01, "shift_of_the_vacuum_level_on_adsorption_eV": -0.45, "other_relaxed_structures": [{"binding": "1 of its C is bonded to 1 Al of the surface; its Ga is bonded to 1 O of the surface. Within the slab 2 Al–O bonds formed.", "closest_bonds": ["adsorbate C (which had bonds to 1 C, 2 H and 1 Ga) to surface Al (which had bonds to 3 O), 2.06 Å", "adsorbate Ga (which had bonds to 3 C) to surface O (which had bonds to 3 Al), 2.02 Å"], "energy_from_the_same_zero_eV": -2.23}], "structure": {"about": "In Å, from the slab's nearest atom, with z along the outward normal.", "cell_ang": [[12.576, 0.0, 0.0], [-6.288, 10.891, 0.0], [0.0, 0.0, 28.0]], "adsorbate": ["Ga 0.20 -0.72 1.87", "C -1.00 2.05 3.04", "C -1.48 0.68 2.54", "H -1.63 2.43 3.85", "H 0.02 1.99 3.43", "H -0.99 2.79 2.24", "H -2.58 0.72 2.38", "H -1.46 -0.05 3.36", "C 3.11 -0.67 2.60", "C 1.79 0.11 2.74", "H 3.00 -1.71 2.25", "H 3.85 -0.12 2.00", "H 3.65 -0.80 3.54", "H 1.51 0.14 3.79", "H 1.94 1.14 2.41", "C -1.67 -2.90 2.89", "C -0.22 -2.49 2.68", "H -2.19 -2.20 3.55", "H -2.25 -2.92 1.96", "H -1.76 -3.89 3.35", "H 0.36 -3.24 2.12", "H 0.29 -2.48 3.66"], "nearest_atoms_of_the_slab": ["O 0.00 0.00 0.00", "Al -1.60 0.65 0.48", "Al 3.01 -0.93 0.27", "Al -0.63 -4.03 0.15", "O -3.53 -3.06 -0.08", "O -1.81 2.25 -0.09", "O 2.67 0.70 -0.11", "O -0.89 -2.38 -0.13", "O 4.55 -1.53 -0.10", "O 0.94 -4.61 -0.07", "O 1.66 -1.95 -0.04", "O -2.80 -0.43 -0.11", "O 5.25 1.10 -0.06", "O 0.76 2.64 -0.05", "O -0.85 4.69 -0.06", "O -1.92 -5.10 -0.06", "Al -2.42 -1.94 -0.96", "O -4.44 1.59 -0.06", "O 3.58 -3.93 -0.05", "Al 0.26 -1.46 -1.30", "Al 1.15 1.12 -0.94", "Al 5.66 -0.41 -0.95", "Al -0.64 3.19 -1.20", "Al -5.12 -2.49 0.02", "Al 2.06 -3.50 -0.93", "Al 2.06 3.73 0.01", "O 3.64 3.14 -0.07", "Al -2.43 5.29 0.02"]}}, "orbital_levels_from_the_vacuum_eV": {"about": "A thin slab's edges differ from a thick crystal's, and may be those of either face. An empty level within 1.2 eV of the vacuum is left out.", "r²SCAN+rVV10": {"clean_slab_over_the_whole_zone": {"highest_filled": -6.63, "lowest_empty": -1.29}, "free_adsorbate": {"highest_filled": -5.84}, "with_the_adsorbate_on_the_mesh": {"highest_filled": -5.83, "shares_of_those_on_the_adsorbate": [0.87]}}, "HSE06": {"clean_slab_over_the_whole_zone": {"highest_filled": -7.37}, "free_adsorbate": {"highest_filled": -6.43}, "with_the_adsorbate_on_the_mesh": {"highest_filled": -6.39, "shares_of_those_on_the_adsorbate": [0.9]}}}, "runs_below": "They are those on the slab with its adsorbate, and any that ran out of memory. The references' had like inputs, and are left out with their warnings. The first steps were stopped after six on purpose, which the DFT code can call a failure.", "run_times": ["relaxations with a learned potential, and not DFT (162 atoms): 55 s on one shared H100.", "search for poses with the learned potential PET-MAD-S 1.6.0 and D3 (162 atoms): 1,930 s on 16 vCPUs (AMD EPYC).", "r²SCAN+rVV10 first steps from several poses in the DFT code, 4 runs (162 atoms): 262 to 503 s each on 8 vCPUs (AMD EPYC).", "r²SCAN+rVV10 relaxation, 5 runs (162 atoms): 98 to 349 s each on 8 vCPUs (AMD EPYC, Intel Xeon).", "r²SCAN+rVV10 single point, 3 runs (162 atoms): 156 to 268 s each on 8 vCPUs (AMD EPYC).", "rev-vdW-DF2 and RPBE single points, 2 runs (162 atoms): 50 to 78 s each on 8 vCPUs (AMD EPYC).", "HSE06 single point, 2 runs (162 atoms): 13 s each on one H200.", "ωB97M-V single point, 2 runs (162 atoms): 18 to 20 s each on one H200."]}